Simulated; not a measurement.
{"what": "the O 1s and Hf 4f XPS lines at a defect", "defect": "interstitial O", "place": "5.1 Å into the amorphous HfO₂ from interface 1, amorphous In₃GaZn₂O₈ under amorphous HfO₂", "stack": "amorphous HfO₂ on amorphous In₃GaZn₂O₈", "series": ["XPS lines: interstitial O in a stack of amorphous HfO₂ on amorphous In₃GaZn₂O₈, by its depth at interface 1, amorphous In₃GaZn₂O₈ under amorphous HfO₂"], "model": "The clean cell has 260 atoms and is 11.0 × 11.0 Å in the plane. It repeats 14 Å of amorphous In₃GaZn₂O₈ and 12 Å of amorphous HfO₂, with no vacuum. The periodic stack has 14 Å of amorphous In₃GaZn₂O₈ and 12 Å of amorphous HfO₂, with two abrupt interfaces and no hydrogen. Both glasses were melted and quenched together, with walls to keep their cations from mixing, on the learned potential NEP89, and then annealed on the learned potential PET-MAD, while a restraint kept the layers from polarising along the normal. This one was chosen from 8 that r²SCAN relaxed, by their energies, gaps, built-in fields and odd coordinations. It was quenched as InGaZnO₄, and In then replaced half of the Ga, evenly in depth and on the sites with more neighbours. r²SCAN aged it by keeping whichever of 812 local disturbances lowered it, and relaxed its atoms and its period at a fixed area. The glass rearranged on that replacement, with atoms moving by up to 2.3 Å, so a site may have other neighbours than in the InGaZnO₄ stack. The disorder of so small a cell leaves a built-in field of about 0.4 V/nm in the amorphous In₃GaZn₂O₈, in r²SCAN. It is one model of many possible local structures.", "method": "XPS binding energies by ΔSCF in VASP 6.6.1, with plane waves to 420 eV and PAW potentials, in the screened hybrid HSE06, the meta-GGA r²SCAN and the GGA PBEsol, each self-consistent. A binding energy is the total energy with one core electron taken from one atom, less the ground state's, with the atoms held. The valence electrons relax about the hole. The hole is spherical and has no spin, and the other core electrons are frozen, so there are no multiplets, spin–orbit splittings, satellites or widths. The structures were relaxed beforehand in our DFT code's HSE06. The runs have the one k-point (¼, ¼, ¼). The electron leaves the cell, and the hole's periodic images are removed by this study's own solution of Komsa and Pasquarello's model, with the layers' calculated optical permittivities. That leaves a lone hole at its nearest interface, with the thick layer on each side going on for ever, and with any layer of under 8.5 Å between them as it is. No layer has free carriers. The defect has the lowest form that a search found near its site, from starts that were built by rule or proposed by learned potentials. It's named as it was built, and its bonds show what it became. Only a few of the added and near atoms have a hole. Most near ones were picked for a bond to an added atom or for the largest change of their potential in our DFT code, so they aren't typical. Each charge has the spin that a search for lower electronic states found in our DFT code, and keeps it with the hole. Of the charges that stayed at the defect, those given are up to three that HSE06 has lowest as the Fermi level crosses the upper half of the gap of amorphous In₃GaZn₂O₈, with the one at its top, and the neutral one of a bare O vacancy. None under −4 was tried, and those over +4 only for some impurities and added protons. The defect's own images are removed by that model too, with static permittivities, and its cell is lined up with the clean stack at the far atoms. The PAW files are Ga_d, Hf_sv_GW, In_d, O and Zn. VASP's warning from BRMIX comes once, as a charged cell's run starts from neutral atoms' densities, and is harmless there. Where mixing didn't settle, a run went on by direct minimisation, and any error from FEXCP is that first try's.", "known_errors": "Against measurements, this study's HSE06 values (r²SCAN's at metals) were off on average by 0.32 eV (28.4%) in 55 shifts of atoms at interfaces or defects (with the right sign in 50 of the 51 of 0.3 eV or more), 0.33 eV (12.1%) in 16 shifts between layers (with the right sign in 16 of the 16 of 0.3 eV or more) and 0.42 eV (42% of a typical shift of 1 eV) in 38 lines counted from another element's or from a metal's Fermi level. Our marks are 25% with nine right signs in ten for each of the first two groups, and 0.5 eV for the third. By those, the first misses. Without GeO₂'s values, whose miss led us to change Ge's PAW file, the first group was 0.29 eV (26.6%) off, and the first misses. 49 more measured values have no calculated one. A measured peak's assignment to a bonding is itself often inferred, and some were measured on another shell, as Ga's and Ge's 3d. Of the shifts in the first two groups, O's 12 were 0.50 eV (32.1%) off. As a test of the frozen core, HSE06's shifts between gas molecules were set against all-electron ΔSCF in PySCF: O 1s was, on average over 15 shifts, 0.02 eV (1%) off; Hf 4f was, on average over 3 shifts, 0.29 eV (21%) too large. In r²SCAN, a cell of twice the area moved six shifts in three clean stacks by up to 0.04 eV (4% of a shift of 1 eV), and a 4 × 4 mesh of k-points by up to 0.01. A shift between two layers includes this model's interface dipole. Its error can only be judged from the band offsets, which have the functional's own error too. Over this study's defects the size checks average 0.02, 0.03 and 0.07 eV at charges 0, ±1 and ±2 (about 9, 3 and 6% of the initial-state changes), though far-reaching forms have none. At ±3 and ±4, where few have one, the correction for the defect's images averages 0.4 eV (25%). No higher charge has one, so those are the least sure. ", "notes": ["With the defect in charge 0, the added atom has displaced one of the stack's own, which leaves O187 as the interstitial, and the place and centre given are O187's; O128 lies 2.7 Å from its own site in the clean stack; 8 bonds beyond the defect's own atoms have formed or broken, so the changes include a rearrangement of the stack.", "With the defect in charge −2, the added atom has displaced one of the stack's own, which leaves O187 as the interstitial, and the place and centre given are O187's; O128 lies 2.6 Å from its own site in the clean stack; 13 bonds beyond the defect's own atoms have formed or broken, so the changes include a rearrangement of the stack.", "A hole and its periodic images can pull an empty level under the filled ones, and the lowest state then has electrons in that level, which sudden photoemission need not put there. Where that happened or was likely, or the run didn't settle, the value is instead that of the state which direct minimisation reaches from the ground state's orbitals, with no empty bands, of which VASP warns. That is so in r²SCAN and PBEsol for O128 in charge 0."], "conventions": "A shift is positive where the binding energy is higher, and counts from a layer's mean line in the clean stack: O 1s from that of the amorphous In₃GaZn₂O₈ and O 1s and Hf 4f from that of the amorphous HfO₂. A mean line is that of the layer's regular inner atoms, with their mean initial state and the mean screening of up to three of them. A shift's initial-state part is that of the core's Kohn–Sham level in the ground state, and its final-state part is the rest, which comes from how the hole is screened. Where both layers have an element, each atom's shift counts from the layer in which it lies. No shift between the two layers is given, since this model's interface dipole is probably far from a real stack's. Each binding energy is calculated as a difference from the same line in a gas, and put on an absolute scale by the measured O 1s at 539.9 eV in H₂O (as given in Huang, J. Chem. Theory Comput., 20, 7990, 2024). A shift uses no measured value. The valence edge of amorphous In₃GaZn₂O₈ is its bulk's, at the layer's middle in the clean stack, in each functional's own bands, and a crystal's includes spin–orbit coupling. Its distance from this cell's last filled level is our DFT code's, with r²SCAN's for PBEsol. A measurement from the Fermi level is higher by that level's height over the edge. An IAO charge is an atom's charge in our DFT code's intrinsic atomic orbitals, in HSE06, without the hole. Atoms keep their numbers in the clean stack. A depth counts from the plane that divides two layers, which an interface's own atoms can lie on either side of. Interface 1 is amorphous In₃GaZn₂O₈ under amorphous HfO₂. Interface 2 is amorphous In₃GaZn₂O₈ over amorphous HfO₂. Added atoms follow the last. A change is an atom's binding energy with the defect, less its own in the clean stack. Places in Å count from the defect's centre, with z across the layers. A size check is what a cell of twice the area, relaxed again, would add to a line's initial-state part, going by the potential at that atom in our DFT code's HSE06. The values don't include it.", "mean_lines_of_the_clean_stack": [{"line": "O 1s", "layer": "amorphous In₃GaZn₂O₈", "inner_atoms": 45, "of_which_a_hole_counts_in_the_mean": 3, "shift_eV": "the zero", "O 1s binding energy from the valence edge of amorphous In₃GaZn₂O₈, eV": {"HSE06": 527.84, "r²SCAN": 528.68, "PBEsol": 529.04}, "standard_deviation_of_their_initial_state_shifts_in_PBEsol_eV": 0.3, "slope_of_the_layer's_initial_state_shifts_along_z_in_PBEsol_eV_per_nm": -0.44, "part of the line that is screening by the other layers, in the continuum model, eV": 0.0}, {"line": "Hf 4f", "layer": "amorphous HfO₂", "inner_atoms": 20, "of_which_a_hole_counts_in_the_mean": 3, "shift_eV": "the zero", "Hf 4f binding energy on a scale that puts the mean O 1s line of the amorphous HfO₂ at 531 eV, less that of gaseous HfF₄ from the vacuum, eV": {"HSE06": -8.03, "r²SCAN": -7.96, "PBEsol": -8.09}, "standard_deviation_of_their_initial_state_shifts_in_PBEsol_eV": 0.27, "slope_of_the_layer's_initial_state_shifts_along_z_in_PBEsol_eV_per_nm": 0.06, "part of the line that is screening by the other layers, in the continuum model, eV": 0.0}, {"line": "O 1s", "layer": "amorphous HfO₂", "inner_atoms": 43, "of_which_a_hole_counts_in_the_mean": 3, "shift_eV": "the zero", "standard_deviation_of_their_initial_state_shifts_in_PBEsol_eV": 0.28, "slope_of_the_layer's_initial_state_shifts_along_z_in_PBEsol_eV_per_nm": 0.06, "part of the line that is screening by the other layers, in the continuum model, eV": 0.0}], "the_same_atoms_in_the_clean_stack": [{"atom": "Hf179", "place": "3.4 Å into the amorphous HfO₂ from interface 1", "bonds_angstrom": {"O128": 2.069, "O190": 2.074, "O127": 2.161, "O193": 2.2, "O187": 2.241, "O129": 2.345, "O97": 2.356, "O140": 2.64}, "iao_charge": 1.58, "Hf 4f shift, eV": {"HSE06": 0.47, "r²SCAN": 0.45, "PBEsol": 0.41}, "parts_of_PBEsol's_shift_eV": {"initial_state": 0.48, "final_state": -0.07}}, {"atom": "O128", "place": "1.5 Å into the amorphous HfO₂ from interface 1", "bonds_angstrom": {"Hf143": 2.029, "Hf179": 2.069, "Hf144": 2.122}, "bond_angles_degrees": [111, 114, 120], "iao_charge": -0.76, "O 1s shift, eV": {"HSE06": 0.25, "r²SCAN": 0.24, "PBEsol": 0.21}, "parts_of_PBEsol's_shift_eV": {"initial_state": 0.18, "final_state": 0.03}}], "with_the_defect": [{"charge": "0", "net_spin_moment_mu_B": 0, "Fermi levels at which our DFT code's HSE06 has it lowest of the charges that stayed at the defect, in eV over the valence edge of amorphous In₃GaZn₂O₈ where that layer comes nearest, in a gap of 2.26 eV": [0.0, 1.13], "place": "5.1 Å into the amorphous HfO₂ from interface 1", "new_bonds_angstrom": {"O128–Hf172": 2.19, "O128–O187": 1.46, "O129–Hf144": 2.09, "Hf143–O261": 2.14, "Hf171–O261": 2.16, "Hf179–O261": 2.23}, "broken_bonds_angstrom": {"O128–Hf143": 3.39, "O128–Hf144": 4.7, "O129–Hf159": 5.09, "O129–Hf171": 3.99, "Hf179–O187": 3.42}, "atoms_with_a_hole": [{"atom": "O261", "which": "added, and now on one of the stack's own sites", "place": "2.8 Å into the amorphous HfO₂ from interface 1", "bonds_angstrom": {"Hf143": 2.135, "Hf171": 2.161, "Hf179": 2.233}, "bond_angles_degrees": [102, 104, 111], "iao_charge": -0.83, "O 1s shift, eV": {"HSE06": -0.15, "r²SCAN": -0.14, "PBEsol": -0.14}, "parts_of_PBEsol's_shift_eV": {"initial_state": 0.06, "final_state": -0.2}, "size_check_eV": 0.0}, {"atom": "Hf179", "which": "bonded to the added O", "place": "3.2 Å into the amorphous HfO₂ from interface 1", "bonds_angstrom": {"O190": 2.05, "O129": 2.082, "O193": 2.132, "O127": 2.173, "O261": 2.233, "O97": 2.306, "O128": 2.321}, "iao_charge": 1.58, "Hf 4f shift, eV": {"HSE06": 0.44, "r²SCAN": 0.4, "PBEsol": 0.37}, "parts_of_PBEsol's_shift_eV": {"initial_state": 0.43, "final_state": -0.06}, "change_eV": {"HSE06": -0.03, "r²SCAN": -0.04, "PBEsol": -0.04}, "parts_of_PBEsol's_change_eV": {"initial_state": -0.06, "final_state": 0.02}, "size_check_eV": 0.02}, {"atom": "O128", "which": "1.5 Å from the defect's centre", "place": "3.9 Å into the amorphous HfO₂ from interface 1", "bonds_angstrom": {"O187": 1.464, "Hf172": 2.193, "Hf179": 2.321}, "bond_angles_degrees": [66, 102, 128], "iao_charge": -0.46, "O 1s shift, eV": {"HSE06": 2.42, "r²SCAN": 2.32, "PBEsol": 2.19}, "parts_of_PBEsol's_shift_eV": {"initial_state": 2.18, "final_state": 0.01}, "change_eV": {"HSE06": 2.17, "r²SCAN": 2.08, "PBEsol": 1.99}, "parts_of_PBEsol's_change_eV": {"initial_state": 2.0, "final_state": -0.01}, "size_check_eV": 0.0}], "near_atoms_angstrom": {"O187": [0.0, 0.0, 0.0], "O128": [-0.16, 0.88, -1.16], "Hf172": [-0.6, -1.22, -1.59], "Hf165": [-1.07, 1.33, 1.32], "O131": [1.05, 2.06, 1.37], "O254": [1.8, -0.8, 1.88], "O223": [-2.24, -0.45, 1.73], "O243": [0.68, -2.71, -0.77], "Hf167": [2.49, -1.51, 0.05], "O232": [-1.77, -2.33, -0.29], "O201": [1.89, -1.13, -2.06], "O97": [-2.45, -0.34, -1.79], "O127": [-2.83, 1.39, 0.09], "O221": [3.35, 0.23, -0.1], "O138": [-0.39, 1.15, 3.2], "Hf179": [-2.1, 1.94, -1.88], "O226": [-0.37, -2.5, 2.34], "O261": [-0.39, 3.31, -2.3]}, "PBEsol's initial-state changes of the near atoms' lines, with no hole, eV": {"O187 1s": 2.24, "O128 1s": 2.0, "Hf172 4f": 0.01, "Hf165 4f": 0.18, "O131 1s": 0.05, "O254 1s": -0.06, "O223 1s": -0.07, "O243 1s": -0.11, "Hf167 4f": 0.2, "O232 1s": -0.08, "O201 1s": 0.05, "O97 1s": 0.03, "O127 1s": 0.1, "O221 1s": 0.08, "O138 1s": 0.1, "Hf179 4f": -0.06, "O226 1s": 0.01}}, {"charge": "−2", "net_spin_moment_mu_B": 0, "Fermi levels at which our DFT code's HSE06 has it lowest of the charges that stayed at the defect, in eV over the valence edge of amorphous In₃GaZn₂O₈ where that layer comes nearest, in a gap of 2.26 eV": [1.13, 2.26], "place": "5.5 Å into the amorphous HfO₂ from interface 1", "new_bonds_angstrom": {"O92–Hf180": 2.27, "O128–Hf165": 2.14, "O128–Hf172": 2.11, "O129–Hf144": 2.05, "Hf143–O261": 2.08, "Hf166–O254": 2.25, "Hf167–O187": 2.13, "Hf171–O261": 2.09, "Hf179–O261": 2.27}, "broken_bonds_angstrom": {"O128–Hf143": 3.47, "O128–Hf144": 4.62, "O129–Hf159": 5.32, "O129–Hf171": 4.02, "O140–Hf179": 3.08, "Hf166–O184": 3.15, "Hf179–O187": 4.26}, "atoms_with_a_hole": [{"atom": "O261", "which": "added, and now on one of the stack's own sites", "place": "2.7 Å into the amorphous HfO₂ from interface 1", "bonds_angstrom": {"Hf143": 2.076, "Hf171": 2.092, "Hf179": 2.272}, "bond_angles_degrees": [102, 106, 118], "iao_charge": -0.8, "O 1s shift, eV": {"HSE06": -0.5, "r²SCAN": -0.48, "PBEsol": -0.44}, "parts_of_PBEsol's_shift_eV": {"initial_state": -0.32, "final_state": -0.12}}, {"atom": "Hf179", "which": "bonded to the added O", "place": "3.2 Å into the amorphous HfO₂ from interface 1", "bonds_angstrom": {"O128": 2.027, "O129": 2.103, "O190": 2.103, "O193": 2.165, "O127": 2.218, "O261": 2.272, "O97": 2.303}, "iao_charge": 1.57, "Hf 4f shift, eV": {"HSE06": -0.23, "r²SCAN": -0.22, "PBEsol": -0.19}, "parts_of_PBEsol's_shift_eV": {"initial_state": -0.18, "final_state": -0.01}, "change_eV": {"HSE06": -0.71, "r²SCAN": -0.67, "PBEsol": -0.6}, "parts_of_PBEsol's_change_eV": {"initial_state": -0.66, "final_state": 0.06}}, {"atom": "O128", "which": "2.4 Å from the defect's centre", "place": "4.0 Å into the amorphous HfO₂ from interface 1", "bonds_angstrom": {"Hf179": 2.027, "Hf172": 2.106, "Hf165": 2.138}, "bond_angles_degrees": [100, 105, 112], "iao_charge": -0.77, "O 1s shift, eV": {"HSE06": -0.81, "r²SCAN": -0.79, "PBEsol": -0.73}, "parts_of_PBEsol's_shift_eV": {"initial_state": -0.72, "final_state": -0.01}, "change_eV": {"HSE06": -1.06, "r²SCAN": -1.02, "PBEsol": -0.93}, "parts_of_PBEsol's_change_eV": {"initial_state": -0.89, "final_state": -0.04}}], "near_atoms_angstrom": {"O187": [0.0, 0.0, 0.0], "Hf172": [-0.89, -0.42, -1.83], "Hf167": [1.93, -0.82, -0.35], "Hf165": [-1.18, 1.73, 0.6], "O128": [-0.87, 1.66, -1.51], "O243": [0.27, -2.2, -1.27], "O254": [1.96, -0.16, 1.68], "O232": [-2.16, -1.67, -0.67], "O226": [-0.74, -1.81, 2.03], "O201": [1.44, -0.38, -2.45], "O223": [-2.57, 0.2, 1.27], "O131": [0.92, 2.6, 0.88], "Hf160": [-0.59, -3.05, 0.34], "O246": [1.38, -2.67, 0.95], "O221": [3.08, 0.79, -0.47], "O138": [-0.69, 1.85, 2.62], "Hf176": [1.5, 1.76, 2.6], "Hf179": [-2.5, 2.57, -2.31], "O261": [-0.85, 4.05, -2.81]}, "PBEsol's initial-state changes of the near atoms' lines, with no hole, eV": {"O187 1s": -0.93, "Hf172 4f": -0.5, "Hf167 4f": -0.1, "Hf165 4f": -0.01, "O128 1s": -0.89, "O243 1s": -0.7, "O254 1s": -0.25, "O232 1s": -0.43, "O226 1s": -0.27, "O201 1s": -0.12, "O223 1s": -0.25, "O131 1s": -0.33, "Hf160 4f": -0.38, "O246 1s": -0.09, "O221 1s": -0.11, "O138 1s": -0.29, "Hf176 4f": -0.2}}], "agreement_of_the_functionals_on_the_changes": {"margin": 0.1, "all methods": {"on_each_atom's_sign": {"agree": 3, "disagree": 0, "too_close_to_tell": 1}, "on_each_pair's_order": {"agree": 6, "disagree": 0}}, "r²SCAN against HSE06": {"on_each_atom's_sign": {"agree": 3, "disagree": 0, "too_close_to_tell": 1}, "on_each_pair's_order": {"agree": 6, "disagree": 0}, "mean_difference": -0.005, "mean_absolute_difference_as_percent_of_the_mean_size": 4.5, "mean_absolute_difference_in_changes_between_atoms_as_percent_of_their_mean_size": 4.2}, "PBEsol against HSE06": {"on_each_atom's_sign": {"agree": 3, "disagree": 0, "too_close_to_tell": 1}, "on_each_pair's_order": {"agree": 6, "disagree": 0}, "mean_difference": 0.0125, "mean_absolute_difference_as_percent_of_the_mean_size": 10.8, "mean_absolute_difference_in_changes_between_atoms_as_percent_of_their_mean_size": 10.1}}, "median minutes for one hole on 32 CPUs, with each functional starting from the last one's orbitals": {"PBEsol": 11.8, "r²SCAN": 8.6, "HSE06": 98.5}, "run_times": ["single points of the ground state in VASP, in PBEsol, then r²SCAN, then HSE06, 3 runs (260 to 261 atoms): 5,900 to 9,295 s each on 32 vCPUs (AMD EPYC).", "single points with a core hole in VASP, in PBEsol, then r²SCAN, then HSE06, 17 runs (260 to 261 atoms): 5,460 to 14,204 s each on 32 vCPUs (AMD EPYC, Intel Xeon).", "single points with a core hole and no empty bands in VASP, from PBEsol's ground state, in PBEsol, then r²SCAN (261 atoms): 1,527 s on 32 vCPUs (AMD EPYC)."]}